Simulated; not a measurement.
{"formula": "TaMoO4", "space_group": "Cmmm", "property": "infrared spectrum", "method": {"name": "PBEsol+U (U = 4.38 eV on Mo), from the harmonic vibrations at Γ and the Born charges", "program": "dft", "known_error": "In our tests of r²SCAN on 200 measured infrared and Raman lines of 41 crystals, half of the frequencies were within 1.6% and nine in ten within 7%, soft ones worst, but no intensity was compared with a measurement; none of those tests was in PBEsol+U."}, "notes": ["By symmetry, the optical modes are 2Ag + 2B1g + B2g + B3g, seen in Raman spectra alone; and 3B1u + 3B2u + 3B3u, seen in infrared spectra alone.", "The lines are at their harmonic, transverse frequencies, and a negative one is imaginary. Stability away from Γ wasn't calculated. Only some are described one by one, mostly the strongest. Intensities are areas, averaged over directions and for a mole of the formula as it's written. A relative one has the largest as 100, and is null where symmetry forbids the line. Brackets give the direction of the field that is absorbed. Only the main shares of the kinetic energy are given. A line with no motion named may still stretch bonds.", "The values leave out spin–orbit coupling.", "The remaining notes are on the crystal's structure and ground state.", "The gap in r²SCAN+U may be too narrow, but a U on Mo or W can also open a gap in a crystal that is really a metal.", "r²SCAN+U can choose the wrong magnetic order, or give one to a crystal that really has none."], "caution": "Some of these results are doubtful; see the notes after them.", "structure": {"cell": {"a": 6.749, "b": 6.831, "c": 3.122}, "sites": [["Ta", "2a", 0, 0, 0], ["Mo", "2c", 0.5, 0, 0.5], ["O", "4g", 0.2895, 0, 0], ["O", "4j", 0, 0.1863, 0.5]], "relaxed_in": "r²SCAN+U (U = 2.7 eV on Mo)", "starting_structure": "a calculated one from the Alexandria database"}, "values": {"infrared_active_lines": 9, "strongest_line_cm-1": null, "as_calculated_for_the_unstable_structure": {"strongest_line_cm-1": 548, "its_intensity_km_per_mol": 2620, "total_intensity_km_per_mol": 8569, "highest_polar_longitudinal_frequency_cm-1": 802, "lines": [{"frequency_cm-1": -43, "symmetry": "B1u (∥ c)", "relative_intensity": 33, "raman_active": false, "kinetic_energy": "Ta 46%, Mo 28%, O 26%"}, {"frequency_cm-1": 283, "symmetry": "B1u (∥ c)", "relative_intensity": 81, "raman_active": false, "kinetic_energy": "O 71%, Mo 29%", "motion": "stretches Ta–O"}, {"frequency_cm-1": 298, "symmetry": "B2u (∥ b)", "relative_intensity": 7, "raman_active": false, "kinetic_energy": "O 65%, Mo 34%"}, {"frequency_cm-1": 301, "symmetry": "B3u (∥ a)", "relative_intensity": 43, "raman_active": false, "kinetic_energy": "O 73%, Ta 27%"}, {"frequency_cm-1": 431, "symmetry": "B1u (∥ c)", "relative_intensity": 2, "raman_active": false, "kinetic_energy": "O 84%"}, {"frequency_cm-1": 449, "symmetry": "B2u (∥ b)", "relative_intensity": 60, "raman_active": false, "kinetic_energy": "O 91%", "motion": "stretches Ta–O"}, {"frequency_cm-1": 548, "symmetry": "B3u (∥ a)", "relative_intensity": 100, "raman_active": false, "kinetic_energy": "O 94%", "motion": "stretches Ta–O"}, {"frequency_cm-1": 795, "symmetry": "Ag", "relative_intensity": null, "raman_active": true, "kinetic_energy": "O 100%", "motion": "stretches Ta–O"}], "all_absorbing_lines_cm-1": [-43, 239, 283, 284, 298, 301, 431, 449, 548], "their_relative_intensities": [33, 0, 81, 1, 7, 43, 2, 60, 100]}}, "ground_state": {"method": "r²SCAN+U", "program": "dft", "energy_above_hull_meV_per_atom": 30, "magnetic_order": "antiferromagnetic"}, "notes_on_the_results": {"notes": ["Perturbation theory here doesn't take r²SCAN+U with spin, so the crystal was relaxed again in PBEsol+U, with a U of 4.38 eV on Mo. These results are for that crystal, and the structure that is given is the one from which it began. The new cell is 0.7% smaller, and its gap on the k-mesh is 1.11 eV.", "The second strongest line, at 283 cm⁻¹, is 81% as strong as the strongest, so a small error could make them change places. No line or strength counts as a value, since the structure is unstable.", "The Born charges, as means over directions and each element's atoms, are 7.29 for Ta, 3.79 for Mo and −2.77 for O.", "An imaginary frequency means that in PBEsol+U the crystal would distort along that vibration. Moving the atoms along the vibration at 43i cm⁻¹ would lower the space group to Cmm2.", "The remaining notes are on the crystal's structure and ground state.", "The crystal lies 30 meV per atom above another structure of this formula, one from our own calculations in space group P-42_1m.", "A U works against bonds between atoms of Mo or W, and favours moments in their place: in our tests with r²SCAN, it removed the pairs of MoO₂'s measured structure, and took the real La₂Mo₂O₇ from 9 to 67 meV per atom above the hull. Here such atoms have moments and lie near enough to bond, so those moments, the structure and any gap may be false, and the crystal may seem more stable than it is."]}, "run_times": {"this_property": ["PBEsol+U single point, 2 runs (12 atoms, spin-polarised): 9 s (72 k-points) and 17 s (256 k-points) on 4 vCPUs.", "PBEsol+U relaxation (12 atoms, 72 k-points, spin-polarised, 5 steps): 31 s on 4 vCPUs (AMD EPYC).", "PBEsol+U single point with band energies (12 atoms, 256 k-points, bands at 92 k-points, spin-polarised): 5 s on 16 vCPUs (AMD EPYC).", "PBEsol+U single point with band energies (12 atoms, 256 k-points, bands at 23 k-points, spin-polarised): 28 s on 4 vCPUs (AMD EPYC).", "PBEsol+U DFPT Γ-point phonons, permittivity and Born charges with their ground state (12 atoms, 150 k-points, 600-point k-mesh for the field's response in a reduced basis, spin-polarised): 3.5 min on 16 vCPUs (AMD EPYC).", "Together these used 63 vCPU-minutes."]}}